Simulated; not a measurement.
{"formula": "NaNb2WO8", "space_group": "P-1", "property": "relaxed structure and formation energy", "method": {"name": "r²SCAN+U (U = 3 eV on W)", "program": "dft", "known_error": "On oxides and halides with a U in our tests, it missed measured formation enthalpies by 0.03 eV per atom and volumes by 1% on average. Its competing phases and elements may have used any of our builds. Put on one zero, their energies agreed within 0.13 meV per atom in nine of ten, but about one magnetic run in fifty ended in another state."}, "notes": ["The values with spin–orbit coupling rest on a further run, with no atom moved and the spins started along c. All the others leave it out.", "The hull is built from a list of measured and predicted phases of these elements, in the same method. Most of those were relaxed by a learned potential and then loosely by DFT, which in a few left the potential's cell as it was.", "The energies of the metals with a U, and of O₂, F₂ and Cl₂, each have a shift that is fitted to measured formation enthalpies.", "A label such as O1 counts that element's sites, in the structure's order.", "The crystal's structure is within 0.1 Å of space group C2/m.", "The formation energy is relative to bcc Na, bcc Nb, W's fitted energy and O₂'s fitted energy.", "Our list of phases has no other structure of this formula, so none was compared.", "Its gap is called direct or indirect in the zone of the magnetic cell, which is twice as large as the crystal's primitive cell and folds its bands.", "The formation energy isn't corrected for spin–orbit coupling.", "The gap in r²SCAN+U may be too narrow, but a U on Mo or W can also open a gap in a crystal that is really a metal.", "The magnetic orders were compared without spin–orbit coupling, which is strong on W, and can change which is lowest.", "r²SCAN+U can choose the wrong magnetic order, or give one to a crystal that really has none.", "A U can give moments to a compound with one d electron that really has none, as it does the metal SrVO₃, and VO₂, whose ions really pair.", "With a U, an order of the d orbitals can distort a crystal far more than it really does."], "caution": "Some of these results are doubtful; see the notes after them.", "values": {"formation_energy_eV_per_atom": -2.626, "energy_above_hull_meV_per_atom": 59, "band_gap_eV": 1.09, "gap_is_direct": false, "least_direct_gap_eV": 1.26, "density_g_per_cm3": 6.05, "volume_Å3_per_atom": 11.9, "magnetic_order": "antiferromagnetic", "kind_of_order_is_decided_in_this_method": true, "net_moment_μB_per_formula_unit": 0.0, "band_gap_with_spin_orbit_eV": 1.09, "dimensions_of_bonding": 3, "is_polar": false, "nearest_neighbours_Å": {"Nb–O": 1.88, "W–O": 1.89, "Na–O": 2.19}, "neighbours": {"Na": "6 O (2 at 2.19, 2 at 2.24 and 2 at 2.29 Å) [NaO₆ octahedron, angles 75 to 105°]", "Nb": "6 O at 1.88 to 2.23 Å [NbO₆ octahedron, uneven bonds, angles 77 to 108°]", "W": "6 O (2 at 1.89, 2 at 1.98 and 2 at 2.05 Å) [WO₆ octahedron]", "O1 and O2": "1 W at 1.89 to 1.98 Å, 1 Nb at 1.89 to 2.03 Å (W–O–Nb 143 to 144°) and 1 Na at 2.24 to 2.29 Å", "O3": "2 Nb at 2.01 and 2.23 Å and 1 W at 2.05 Å", "O4": "2 Nb at 1.88 and 2.05 Å and 1 Na at 2.19 Å"}, "shortest_distances_of_other_pairs_Å": {"Nb–Nb": 3.07, "Na–W": 3.15, "Na–Nb": 3.6, "Nb–W": 3.65}, "lowest_mixture_of_other_formulas": [{"formula": "NaNb3O8", "space_group": "P2_1/c", "share_of_atoms": 0.667, "formation_energy_eV_per_atom": -2.946, "structure_is_by_analogy": true}, {"formula": "NaW2O6", "space_group": "I4/mmm", "share_of_atoms": 0.25, "formation_energy_eV_per_atom": -2.223, "structure_is_from": "the Materials Project"}, {"formula": "WO2", "space_group": "P4_2/mnm", "share_of_atoms": 0.083, "formation_energy_eV_per_atom": -1.988, "structure_is_from": "the Materials Project"}], "energy_above_that_mixture_meV_per_atom": 59}, "structure": {"cell": {"a": 4.764, "b": 4.769, "c": 6.291, "alpha": 90.47, "beta": 90.52, "gamma": 91.74}, "sites": [["Na", "1a", 0, 0, 0], ["Nb", "2i", 0.4853, 0.5292, 0.7573], ["W", "1b", 0, 0, 0.5], ["O", "2i", 0.2061, 0.2055, 0.7096], ["O", "2i", 0.2143, 0.2082, 0.2807], ["O", "2i", 0.298, 0.6978, 0.5025], ["O", "2i", 0.3223, 0.6809, 0.0015]], "relaxed_in": "r²SCAN+U (U = 3 eV on W)", "before_relaxation": {"source": "a calculated one from the Alexandria database", "space_group": "C2/m", "cell": {"a": 7, "b": 6.738, "c": 6.402, "beta": 90.45}, "sites": [["Na", "2a", 0, 0, 0], ["Nb", "4i", 0.4734, 0, 0.757], ["W", "2c", 0, 0, 0.5], ["O", "4i", 0.2986, 0, 0.5057], ["O", "4i", 0.3211, 0, 0.9989], ["O", "8j", 0.0004, 0.21, 0.7154]]}}, "notes_on_the_results": {"notes": ["DFT reaches this structure both by itself and after a learned potential has taken the relaxation's first steps. No distortion of lower symmetry was looked for, except any that an order of spins or orbitals brings, so the crystal may be unstable against one.", "The crystal's relaxation began in space group C2/m with 12 atoms in the primitive cell, and didn't keep that symmetry.", "Through its 6 O, Na shares edges with 2 W, and corners with 8 Nb. Through its 6 O, Nb shares edges with 2 Nb, and corners with 4 Na and 4 W. Through its 6 O, W shares edges with 2 Na, and corners with 8 Nb.", "Occupations of the d shells' natural orbitals, out of 1 for each spin, with U = 3 eV on W: W, majority 0.92, 0.38, 0.34, 0.31, 0.29 and minority 0.37, 0.34, 0.27, 0.26, 0.19.", "The electrons with a U may settle in several states, and this is the lowest that a search found in this cell. The orbitals with a U have less symmetry than the starting structure, and the atoms were free to follow."]}, "run_times": {"relaxation_and_ground_state": ["The learned potential PET-MAD, first guess at the structure, which DFT may not use (12 atoms): 12 s on 4 vCPUs (AMD EPYC).", "r²SCAN+U single point, 2 runs (12 atoms, 64 k-points, spin-polarised): 15 to 38 s each on 4 vCPUs.", "r²SCAN+U search for the lowest filling of the orbitals, 4 runs (spin-polarised, light settings): from 26 s (24 atoms, 12 k-points) to 98 s (12 atoms, 3×3×3 k-mesh) on 4 vCPUs (Intel Xeon), summing to 4.8 min.", "r²SCAN+U relaxation, 12 runs: from 10 s (12 atoms, 96 k-points, spin-polarised, 2 steps) to 60 s (12 atoms, 624 k-points, spin-polarised, 2 steps) on 16 vCPUs, summing to 5.1 min.", "r²SCAN+U single point, 16 runs: from 8 s (12 atoms, 64 k-points, spin-polarised) to 29 s (12 atoms, 144 k-points, spin-polarised, light settings) on 4 vCPUs, summing to 4.8 min.", "r²SCAN+U single point, 25 runs (spin-polarised): from 8 s (24 atoms, 72 k-points, light settings) to 1.9 min (24 atoms, 384 k-points) on 16 vCPUs, summing to 12 min.", "r²SCAN+U single point with band energies, 4 runs (24 atoms, spin-polarised): from 12 s (24 k-points, bands at 14 k-points) to 2.2 min (384 k-points, bands at 155 k-points) on 16 vCPUs, summing to 4.0 min.", "r²SCAN+U+SOC single point with band energies (24 atoms, 24 k-points, bands at 14 k-points): 28 s on 16 vCPUs (AMD EPYC).", "Together these used 6.5 vCPU-hours."]}}